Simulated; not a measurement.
{"formula": "Sr3WO6", "space_group": "C2/m", "property": "effective masses", "method": {"name": "r²SCAN without spin–orbit coupling or phonons, as the bare bands' conductivity masses, averaged over each edge's carriers at 300 K", "program": "The DFT code and BoltzTraP2 26.3.1", "known_error": "In our tests against HSE06 with spin–orbit coupling, r²SCAN's mean masses were 8% off for the electrons of 12 semiconductors and 13% off for the holes of nine, which were mostly too light."}, "notes": ["A carrier's mass is the harmonic mean over directions.", "The distance to the next band is the least at one k-point, among the states within 0.1 eV of the edge.", "Coordinates of k are in the reciprocal axes of the conventional cell.", "The remaining notes are on the crystal's structure and ground state.", "In a wide-gap oxide of Ti, V, Nb, Ta, Mo or W, the gap in r²SCAN is typically 0 to 15% below the measured edge of absorption, by our tests."], "structure": {"cell": {"a": 10.099, "b": 5.902, "c": 5.984, "beta": 123.55}, "sites": [["Sr", "2a", 0, 0, 0], ["Sr", "4i", 0.2445, 0, 0.7233], ["W", "2d", 0, 0.5, 0.5], ["O", "4i", 0.2878, 0, 0.1789], ["O", "8j", 0.0637, 0.2712, 0.3479]], "relaxed_in": "r²SCAN", "starting_structure": "a calculated one from the Alexandria database"}, "values": {"electron_mass_mₑ": 1.1, "electron_masses_by_direction_mₑ": {"along b": 0.68, "at 10° from c": 1.0, "at 10° from the normal to the bc plane": 3.3}, "electron_density_of_states_mass_mₑ": 1.2, "effective_density_of_conduction_states_at_300_K_per_cm3": 3.5e+19, "conduction_bottom_at": "zone-boundary point k = (1, 0, 0)", "distance_to_the_next_conduction_band_eV": 0.62, "hole_mass_mₑ": 3.0, "hole_masses_by_direction_mₑ": {"at 3° from the normal to the ab plane": 2.5, "at 3° from a": 2.9, "along b": 3.9}, "hole_density_of_states_mass_mₑ": 2.9, "effective_density_of_valence_states_at_300_K_per_cm3": 1.2e+20, "valence_top_at": "zone-boundary point k = (0, 0, 0.5)", "distance_to_the_next_valence_band_eV": 0.1}, "ground_state": {"method": "r²SCAN", "program": "dft", "energy_above_hull_meV_per_atom": 25, "magnetic_order": "none"}, "notes_on_the_results": {"notes": ["The remaining notes are on the crystal's structure and ground state.", "The crystal lies 25 meV per atom above another structure of this formula, one from the Materials Project in space group P1."]}, "run_times": {"this_property": ["r²SCAN single point with band energies (10 atoms, 4×4×4 k-mesh, bands at 100 k-points): 9 s on 4 vCPUs (AMD EPYC).", "r²SCAN single point with band energies, 4 runs (10 atoms, 4×4×4 k-mesh): from 6 s to 8 s (both of those: bands at 320 k-points) on 16 vCPUs (AMD EPYC), summing to 30 s.", "BoltzTraP2, band interpolation and Boltzmann transport (10 atoms, 7 bands, 606 irreducible k-points): 10 s on 4 vCPUs (AMD EPYC).", "Together these used 9.3 vCPU-minutes."]}}